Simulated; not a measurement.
{"formula": "MgZrZn3", "space_group": "Cmcm", "property": "relaxed structure and formation energy", "method": {"name": "r²SCAN", "program": "dft", "known_error": "On alloys and other crystals with few anions or none in our tests, it missed measured formation enthalpies by 0.05 eV per atom and volumes by 1.5% on average. Its competing phases and elements may have used any of our builds. Put on one zero, their energies agreed within 0.13 meV per atom in nine of ten, but about one magnetic run in fifty ended in another state."}, "notes": ["A learned potential took the relaxation's first steps, and DFT finished it. No distortion of lower symmetry was looked for, except any that an order of spins or orbitals brings, so the crystal may be unstable against one.", "The hull is built from a list of measured and predicted phases of these elements, in the same method. Most of those were relaxed by a learned potential and then loosely by DFT, which in a few left the potential's cell as it was.", "In our tests the cohesive energies of 22 transition metals missed by 0.4 eV per atom on average, and a compound carries its elements' errors in proportion.", "The states at the Fermi level are averaged over about 0.1 eV.", "A label such as Zn1 counts that element's sites, in the structure's order.", "The formation energy is relative to hcp Mg, ω-Zr (lower in r²SCAN than its usual form) and hcp Zn.", "Our list of phases has no other structure of this formula, so none was compared."], "structure": {"cell": {"a": 3.186, "b": 25.165, "c": 4.319}, "sites": [["Mg", "4c", 0, 0.2145, 0.25], ["Zr", "4c", 0, 0.9279, 0.25], ["Zn", "4c", 0, 0.3275, 0.25], ["Zn", "4c", 0, 0.5244, 0.25], ["Zn", "4c", 0, 0.6221, 0.25]], "relaxed_in": "r²SCAN", "before_relaxation": {"source": "a calculated one from the Alexandria database", "space_group": "Cmcm", "cell": {"a": 3.169, "b": 25.581, "c": 4.375}, "sites": [["Mg", "4c", 0, 0.2153, 0.25], ["Zr", "4c", 0, 0.928, 0.25], ["Zn", "4c", 0, 0.3271, 0.25], ["Zn", "4c", 0, 0.5244, 0.25], ["Zn", "4c", 0, 0.6223, 0.25]]}}, "values": {"formation_energy_eV_per_atom": -0.244, "energy_above_hull_meV_per_atom": 44, "cohesive_energy_eV_per_atom": 2.61, "band_gap_eV": 0.0, "states_at_fermi_level_per_eV_per_atom": 0.48, "unenhanced_sommerfeld_coefficient_mJ_per_K2_per_mol_of_atoms": 1.14, "density_g_per_cm3": 5.98, "volume_Å3_per_atom": 17.31, "magnetic_order": "none", "dimensions_of_bonding": 3, "is_polar": false, "nearest_neighbours_Å": {"Zn–Zn": 2.46, "Mg–Zn": 2.82, "Zr–Zn": 2.9}, "neighbours": {"Mg": "7 Zn (2 at 2.82, 1 at 2.84 and 4 at 2.88 Å) and 6 Mg (2 at 3.19 and 4 at 3.22 Å)", "Zr": "12 Zn at 2.90 to 2.99 Å and 2 Zr at 3.19 Å", "Zn1": "4 Zn (2 at 2.50 and 2 at 3.19 Å, the nearest two 119° apart), 5 Mg (1 at 2.84 and 4 at 2.88 Å) and 2 Zr at 2.99 Å", "Zn2": "5 Zn (1 at 2.46, 2 at 2.48 and 2 at 3.19 Å) and 6 Zr (2 at 2.90 and 4 at 2.94 Å)", "Zn3": "5 Zn (1 at 2.46, 2 at 2.50 and 2 at 3.19 Å), 2 Mg at 2.82 Å and 4 Zr at 2.96 Å"}, "lowest_mixture_of_other_formulas": [{"formula": "MgZrZn4", "space_group": "P6/mmm", "share_of_atoms": 0.6, "formation_energy_eV_per_atom": -0.294, "structure_is_by_analogy": true}, {"formula": "ZrZn2", "space_group": "Fd-3m", "share_of_atoms": 0.3, "formation_energy_eV_per_atom": -0.374, "structure_is_from": "the Materials Project"}, {"formula": "Mg", "share_of_atoms": 0.1}], "energy_above_that_mixture_meV_per_atom": 44}, "notes_on_the_results": {"notes": ["No lower state came from starting with parallel or opposed spins."]}, "run_times": {"relaxation_and_ground_state": ["The learned potential PET-MAD, first guess at the structure, which DFT may not use (10 atoms): 13 s on 4 vCPUs (AMD EPYC).", "r²SCAN single point, 4 runs (10 atoms): from 13 s (336 k-points, light settings) to 32 s (80 k-points, spin-polarised) on 4 vCPUs (AMD EPYC), summing to 74 s.", "r²SCAN single point, 9 runs: from 10 s (10 atoms, 336 k-points, spin-polarised, light settings) to 28 s (20 atoms, 192 k-points, spin-polarised, light settings) on 16 vCPUs (AMD EPYC), summing to 2.4 min.", "r²SCAN relaxation, 2 runs (10 atoms): 11 s (405 k-points, 4 steps) and 19 s (720 k-points, 5 steps) on 16 vCPUs (AMD EPYC).", "r²SCAN single point with band energies (10 atoms, 405 k-points, bands at 346 k-points): 13 s on 16 vCPUs (AMD EPYC).", "Together these used 55 vCPU-minutes."]}}